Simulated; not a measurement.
{"formula": "TiS3", "space_group": "P2_1/m", "property": "point defect", "of": {"defect": "As on S's site", "site": ["S", "2e", 0.0293, 0.25, 0.822]}, "method": {"name": "r²SCAN+rVV10 supercell at one k-point, searched from several starting structures in PBEsol, corrected for its size, and set against HSE06's band edges", "program": "VASP 6.6.1, with our DFT code for the band edges and the permittivity, and pydefect 0.10.1 for the correction", "known_error": "Twenty-four acceptors' levels were 0.26 eV from measured ones on average, and mostly too deep; formation energies were 0.5 eV off for Schottky and Frenkel pairs, nearly all in halides, and a like calculation of neutral oxygen vacancies was 0.8 eV off."}, "caution": "Some of these results are doubtful; see the notes after them.", "values": {"host_band_gap_eV": 1.09, "stable_charges": [3, 1, 0, -1], "further_charges_may_be_stable": true, "transition_levels": [{"charges": "+3/+1", "above_valence_band_eV": 0.11, "below_conduction_band_eV": 0.98}, {"charges": "+1/0", "above_valence_band_eV": 0.25, "below_conduction_band_eV": 0.84}, {"charges": "0/-1", "above_valence_band_eV": 0.61, "below_conduction_band_eV": 0.48}], "formation_energy_with_fermi_level_at_valence_band_top_eV": {"+3": 1.33, "+2": 1.51, "+1": 1.54, "0": 1.79, "-1": 2.4}, "formation_energy_with_fermi_level_in_mid_gap_eV": 1.79, "growth_for_these_energies": {"favours_the_defect": "most", "chemical_potentials_from_elements_at_0_K_eV": {"As": -0.28, "S": -0.1}, "in_equilibrium_with": ["solid TiS₂ from the Materials Project", "solid As₂S₃ from the Materials Project"]}, "unpaired_electrons": {"+3": 0, "+1": 0, "0": 1, "-1": 0}, "capture_of_a_carrier": {"charge_before": -1, "captures": "hole", "zero_phonon_line_eV": 0.61, "relaxation_energy_eV": 0.2, "mean_phonon_energy_meV": 31, "huang_rhys_factor": 6.3, "classical_barrier_to_nonradiative_capture_eV": 0.21, "emission_peak_if_radiative_eV": 0.41, "emission_width_at_300_K_eV": 0.25}}, "structure": {"cell": {"a": 4.996, "b": 3.403, "c": 8.818, "beta": 97.44}, "sites": [["Ti", "2e", 0.2155, 0.25, 0.3476], ["S", "2e", 0.0293, 0.25, 0.822], ["S", "2e", 0.6227, 0.25, 0.8254], ["S", "2e", 0.7381, 0.25, 0.4498]], "relaxed_in": "r²SCAN+rVV10", "starting_structure": "a measured one from the Crystallography Open Database"}, "ground_state": {"method": "r²SCAN+rVV10", "program": "our DFT code", "energy_above_hull_meV_per_atom": 0, "magnetic_order": "none"}, "notes_on_the_results": {"notes": ["Charges from +3 to −1 were calculated, in a supercell of 48 atoms whose images lie 9.6 Å apart. There, at one mean-value k-point, away from Γ, VASP relaxed 16 defect structures with PBEsol, and then, with r²SCAN+rVV10, the best at each charge that the defect held. A relaxation stops, often at its first step in the second functional, once it is predicted to gain under 4 meV more in the first or 8 meV in the second, and that gain is counted. One that runs out of steps may have up to 50 meV left. The size correction (after Kumagai and Oba) uses a static permittivity of 7 to 21 by axis, from our DFT code's perturbation theory with r²SCAN. That functional gives this crystal a direct gap of only 0.52 eV, so the permittivity is a rough one, from a coarse k-mesh that avoids the points of high symmetry. Of three sites it is on the one that is lowest at a charge of −1, by 0.02 and 0.54 eV in PBEsol. Its other charges were started only there, and on another site its levels may differ.", "Aligned by the mean electrostatic potential, HSE06's valence-band top lies 0.25 eV below r²SCAN+rVV10's, and its conduction-band bottom 0.35 eV above r²SCAN+rVV10's, whose gap is 0.48 eV with the supercell's settings. Unless it is said below, a deep level stays put while those edges move, so its depth changes by that edge's shift.", "The level (+3/+1) takes more than one electron at once, but there the charge +2 lies 0.07 eV higher, so near that a negative U isn't shown.", "At a charge of −1, it has 1 S at 2.20 Å and 2 Ti at 2.59 Å, where S had 1 S at 2.04 Å and 2 Ti at 2.48 Å. At a charge of 0, with one unpaired electron and 67% of the atoms' spin on one Ti and one As, it has 1 S at 2.15 Å and 1 Ti at 2.59 Å, where S had 1 S at 2.04 Å and 2 Ti at 2.48 Å, and lies 0.3 Å off the site. At a charge of +1, it has 1 S at 2.14 Å and 1 Ti at 2.55 Å, where S had 1 S at 2.04 Å and 2 Ti at 2.48 Å, and lies 0.7 Å off the site. At a charge of +3, it has 3 S at 2.15 to 2.43 Å, where S had 1 S at 2.04 Å and 2 Ti at 2.48 Å, and lies 1.1 Å off the site.", "At a charge of −1 the defect can capture a hole from the valence-band top, which frees 0.61 eV. The atoms then move, by 2.3 amu^½ Å in mass-weighted distance, and give 0.20 eV to phonons, so the emission peaks at 0.41 eV. Of that relaxation, 0.05 eV is the correction for the cell's size, mostly for the ions' polarisation beyond it. The motion and its forces are only those within the cell. By the forces that set off that motion, the phonons' mean energy is 31 meV, and so the Huang–Rhys factor is 6.3. That makes the band 0.19 eV wide at half its height in the cold, and 0.25 eV at 300 K. The two states' parabolas cross 0.21 eV up, which is the classical barrier to capture without light. Any error in HSE06's gap passes into these energies. Stiff modes rule the phonons' mean energy, so the Huang–Rhys factor is a lower bound. In our tests in GaN, this method's emission peaks were 0.15 to 0.9 eV too low.", "That near the valence-band top, and at so high a charge, (+3/+1) may not lie in the gap at all, given the error of the correction for the cell's size.", "The level (+3/+1) lies inside r²SCAN's own valence band, and would leave the gap if it moved with that edge to HSE06's. Only the nearest neighbours are listed, so longer bonds may be left out.", "The remaining notes are on the crystal's structure and ground state.", "Learned potentials relaxed some other structures of this formula and put them higher, and DFT didn't calculate them, so one may still be lower.", "In r²SCAN+rVV10, a gap as narrow as this crystal's is often half the real one, or less."]}, "run_times": {"this_property": ["Our DFT code, r²SCAN single point, 2 runs (8 atoms): 4 s (72 k-points) and 7 s (288 k-points) on 4 vCPUs.", "Our DFT code, r²SCAN single point with band energies, 4 runs (8 atoms, 150 k-points): from 5 s (bands at 4 k-points) to 11 s (bands at 244 k-points) on 4 vCPUs, summing to 31 s.", "Our DFT code, HSE06 single point with band energies (8 atoms, 120 k-points, bands at 2 k-points): 48 s on 16 vCPUs (AMD EPYC).", "Our DFT code, r²SCAN DFPT permittivity and Born charges with their ground state (8 atoms, 70 k-points): 3.3 min on 4 vCPUs (Intel Xeon 6975P-C).", "Our DFT code, r²SCAN DFPT Γ-point phonons with their ground state (8 atoms, 70 k-points): 9.9 min on 4 vCPUs (Intel Xeon 6975P-C).", "pydefect, finite-size charge corrections, 18 runs: 2 to 3 s each on 4 vCPUs (AMD EPYC), summing to 47 s.", "Its runs, timed or not, include those on the perfect crystal, and any on an element, but not those behind its hull of competing phases."]}}